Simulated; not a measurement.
{"formula": "Hg(IO3)2", "space_group": "P2_1", "property": "electric field gradients and quadrupole couplings", "method": {"name": "r²SCAN+rVV10", "program": "dft", "known_error": "These runs use's own PAW data, which differ from the ground state's."}, "notes": ["The gradients are for atoms at rest. Vzz is the tensor's principal value of largest size. A coupling is the size of eQVzz/h, for the isotope's tabulated quadrupole moment Q (Stone, IAEA, INDC(NDS)-0833, 2021). A site's number counts its element's sites in the structure's order.", "Spin–orbit coupling is left out, which can move the gradients at and beside Hg and I. In our tests it moved some heavy elements' by next to nothing, and Bi's in Bi₂Se₃ by over half.", "We haven't compared a gradient at Hg with measurement, so the known error doesn't cover it.", "The remaining notes are on the crystal's structure and ground state.", "The gap in r²SCAN+rVV10 is typically 20 to 30% too narrow, by our tests."], "structure": {"cell": {"a": 5.707, "b": 5.616, "c": 8.915, "beta": 102.88}, "sites": [["Hg", "2a", 0.0792, 0, 0.1724], ["I", "2a", 0.2741, 0.4816, 0.5724], ["I", "2a", 0.4355, 0.5209, 0.1526], ["O", "2a", 0.0355, 0.6902, 0.5812], ["O", "2a", 0.1688, 0.3369, 0.0686], ["O", "2a", 0.2294, 0.3216, 0.7449], ["O", "2a", 0.3109, 0.6704, 0.3022], ["O", "2a", 0.3375, 0.7552, 0.0113], ["O", "2a", 0.4714, 0.1718, 0.3402]], "relaxed_in": "r²SCAN+rVV10", "starting_structure": "a measured one from the Crystallography Open Database"}, "values": {"sites": {"Hg": {"Vzz_1e21_V_per_m2": -20.4, "asymmetry": 0.52, "Vzz_axis": "at 14° to its shortest bond (to O)", "isotope": "201Hg", "quadrupole_coupling_size_MHz": 191, "highest_NQR_line_MHz": 99.4}, "I1": {"Vzz_1e21_V_per_m2": -55.3, "asymmetry": 0.08, "isotope": "127I", "quadrupole_coupling_size_MHz": 920, "highest_NQR_line_MHz": 276}, "I2": {"Vzz_1e21_V_per_m2": -55.3, "asymmetry": 0.13, "isotope": "127I", "quadrupole_coupling_size_MHz": 920, "highest_NQR_line_MHz": 275}, "O1": {"Vzz_1e21_V_per_m2": 15.0, "asymmetry": 0.26, "isotope": "17O", "quadrupole_coupling_size_MHz": 9.31, "highest_NQR_line_MHz": 2.76}, "O2": {"Vzz_1e21_V_per_m2": 13.5, "asymmetry": 0.7, "isotope": "17O", "quadrupole_coupling_size_MHz": 8.36, "highest_NQR_line_MHz": 2.32}, "O3": {"Vzz_1e21_V_per_m2": 13.0, "asymmetry": 0.69, "isotope": "17O", "quadrupole_coupling_size_MHz": 8.05, "highest_NQR_line_MHz": 2.24}, "O4": {"Vzz_1e21_V_per_m2": 13.3, "asymmetry": 0.37, "isotope": "17O", "quadrupole_coupling_size_MHz": 8.24, "highest_NQR_line_MHz": 2.41}, "O5": {"Vzz_1e21_V_per_m2": 13.9, "asymmetry": 0.19, "isotope": "17O", "quadrupole_coupling_size_MHz": 8.59, "highest_NQR_line_MHz": 2.56}, "O6": {"Vzz_1e21_V_per_m2": 12.8, "asymmetry": 0.22, "isotope": "17O", "quadrupole_coupling_size_MHz": 7.93, "highest_NQR_line_MHz": 2.36}}}, "ground_state": {"method": "r²SCAN+rVV10", "program": "dft", "energy_above_hull_meV_per_atom": 0, "magnetic_order": "none"}, "run_times": {"this_property": ["r²SCAN+rVV10 single point with electric field gradients (18 atoms, 160 k-points): 2.5 min on 4 vCPUs (Intel Xeon)."]}}